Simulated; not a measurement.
{"material": "Al₃Sc(111) on NiSi₂(110) (fluorite structure)", "family": "metal films on ceramics with which they would react", "design": {"metal": "Al3Sc(111)", "substrate": "NiSi2(110)"}, "interface": "Al₃Sc(111) on NiSi₂(110) (fluorite structure)", "metal_structure": "L1₂", "model": "A clean film on a clean face, at 0 K. It is strained to a common cell with at least six of its atoms to a layer, and never to a smaller one or a multiple of that, even where the two lattices match, so it usually meets the face at many different sites. The work of adhesion is the work to part them, or twice the metal's surface energy if that is less. The contact angle follows from it by the Young–Dupré equation.", "method": "r²SCAN+rVV10 with PAW at 450 eV, in the DFT code. The learned potential PET-MAD searched for the face's reconstruction and the film's placing, and DFT relaxed the lowest that it found, with the ceramic's lower half held and the film's outer layers rigid. There is no dipole correction. Each material's crystal and surface energy, and an insulator's band edges, were calculated once beforehand, and aren't among this design's timed runs.", "check_against_measurements": {"summary": "This method failed its check. On 45 pairs that would react, changes in the work of adhesion were 1.3 J/m² from those of liquid drops, mostly read at second hand, where 0.45 was allowed and predicting none gives 0.94. Under half of the large changes had the right sign. The drops' works were divided by 0.78, for temperature. A real drop lies on the products of its reaction, while this film lies on the unreacted crystal. The angle was not scored, and the height and any barrier are unchecked.", "properties": {}}, "known_limit": "The work to part is the strained film's, while the metal's surface energy is the unstrained one. The contact angle, the cap on the work of adhesion and any interface energy therefore mix the two, and may be biased where the strain changes the film's area by over 5%, as it does in this cell. The size of that bias wasn't calculated.", "warnings": ["To fit the cell, the film is strained by over 7% in one direction, far more than a thick film would hold. The work to part is that strained film's, while the metal's surface energy, which sets the contact angle and caps the work of adhesion, is the unstrained one.", "The film is perfectly ordered, and none of its elements is let gather at a face. Its contact angle is only formal."], "work_of_adhesion_J_per_m2": 2.34, "work_to_part_J_per_m2": 2.34, "work_to_part_before_sides_relax_J_per_m2": 2.56, "work_to_part_by_PET_MAD_J_per_m2": 1.96, "given_back_as_sides_relax_J_per_m2": {"film": 0.08, "ceramic": 0.15}, "contact_angle_degrees": 56, "metal_surface_energy_J_per_m2": 1.5, "ceramic_surface_energy_mean_of_both_faces_J_per_m2": 1.48, "first_layer_above_highest_ceramic_atom_angstrom": 2.15, "first_layer_to_nearest_ceramic_atom": {"Al–Ni": {"least_angstrom": 2.4, "mean_angstrom": 2.92, "film_atoms": 12, "film_atoms_near_the_least": 6, "near_means_within_angstrom": 0.35}, "Al–Si": {"least_angstrom": 2.56, "mean_angstrom": 2.73, "film_atoms": 12, "film_atoms_near_the_least": 10, "near_means_within_angstrom": 0.35}, "Sc–Ni": {"least_angstrom": 3.19, "mean_angstrom": 3.41, "film_atoms": 4, "film_atoms_near_the_least": 2, "near_means_within_angstrom": 0.35}, "Sc–Si": {"least_angstrom": 2.64, "mean_angstrom": 2.73, "film_atoms": 4, "film_atoms_near_the_least": 4, "near_means_within_angstrom": 0.35}}, "in_the_top_angstrom_of_a_cell_of_the_bare_face": "2 Si and 1 Ni", "area_angstrom2": 122.6, "film_principal_strains": [0.0761, -0.0116], "angle_as_laid_between_film_shortest_in_plane_bond_and_face_shortest_repeat_degrees": 0.0, "k_mesh": [3, 2, 1], "crystals": ["NiSi₂ is indexed in Fm-3m, with a = 5.376 Å, as DFT relaxed it. It started from the Crystallography Open Database's entry 1537763, which PET-MAD relaxed first.", "Al₃Sc is indexed in Pm-3m, with a = 4.079 Å, as DFT relaxed it. It started from the Materials Project's entry mp-2121, which PET-MAD relaxed first."], "structure_relaxed_by_PET_MAD": {"cell_angstrom": [[0.0, 10.752, 0.0], [-11.405, 0.0, 0.0], [0.0, 0.0, 27.948]], "elements": ["Ni", "Ni", "Ni", "Ni", "Ni", "Ni", "Si", "Si", "Si", "Si", "Si", "Si", "Si", "Si", "Si", "Si", "Si", "Si", "Ni", "Ni", "Ni", "Ni", "Ni", "Ni", "Si", "Si", "Si", "Si", "Si", "Si", "Si", "Si", "Si", "Si", "Si", "Si", "Ni", "Ni", "Ni", "Ni", "Ni", "Ni", "Si", "Si", "Si", "Si", "Si", "Si", "Si", "Si", "Si", "Si", "Si", "Si", "Ni", "Ni", "Ni", "Ni", "Ni", "Ni", "Si", "Si", "Si", "Si", "Si", "Si", "Si", "Si", "Si", "Si", "Si", "Si", "Ni", "Ni", "Ni", "Ni", "Ni", "Ni", "Si", "Si", "Si", "Si", "Si", "Si", "Si", "Si", "Si", "Si", "Si", "Si", "Al", "Al", "Al", "Al", "Al", "Al", "Al", "Al", "Al", "Al", "Al", "Al", "Sc", "Sc", "Sc", "Sc", "Al", "Al", "Al", "Al", "Al", "Al", "Al", "Al", "Al", "Al", "Al", "Al", "Sc", "Sc", "Sc", "Sc", "Al", "Al", "Al", "Al", "Al", "Al", "Al", "Al", "Al", "Al", "Al", "Al", "Sc", "Sc", "Sc", "Sc", "Al", "Al", "Al", "Al", "Al", "Al", "Al", "Al", "Al", "Al", "Al", "Al", "Sc", "Sc", "Sc", "Sc"], "positions_angstrom": [[-5.705, 2.687, 5.594], [-5.705, 8.063, 5.594], [-1.903, 2.687, 5.594], [-1.903, 8.063, 5.594], [-9.506, 2.687, 5.594], [-9.506, 8.063, 5.594], [-7.606, 1.258, 5.5], [-7.606, 6.635, 5.5], [-3.804, 1.258, 5.5], [-3.804, 6.635, 5.5], [-0.002, 1.258, 5.5], [-0.002, 6.635, 5.5], [-7.606, 4.116, 5.5], [-7.606, 9.492, 5.5], [-3.804, 4.116, 5.5], [-3.804, 9.492, 5.5], [-0.002, 4.116, 5.5], [-0.002, 9.492, 5.5], [-7.602, 10.752, 7.509], [-7.602, 5.376, 7.509], [-3.801, 10.752, 7.509], [-3.801, 5.376, 7.509], [-11.404, 10.752, 7.509], [-11.404, 5.376, 7.509], [-5.702, 4.031, 7.402], [-5.702, 9.407, 7.402], [-1.9, 4.031, 7.402], [-1.9, 9.407, 7.402], [-9.504, 4.031, 7.402], [-9.504, 9.407, 7.402], [-5.702, 1.345, 7.402], [-5.702, 6.721, 7.402], [-1.901, 1.345, 7.402], [-1.901, 6.721, 7.402], [-9.504, 1.345, 7.402], [-9.504, 6.721, 7.402], [-5.702, 2.688, 9.35], [-5.702, 8.064, 9.35], [-1.901, 2.688, 9.35], [-1.901, 8.064, 9.35], [-9.504, 2.688, 9.35], [-9.504, 8.064, 9.35], [-7.603, 1.344, 9.35], [-7.603, 6.72, 9.35], [-3.802, 1.344, 9.35], [-3.802, 6.72, 9.35], [0.0, 1.344, 9.35], [0.0, 6.72, 9.35], [-7.603, 4.032, 9.35], [-7.603, 9.408, 9.35], [-3.802, 4.032, 9.35], [-3.802, 9.408, 9.35], [0.0, 4.032, 9.35], [0.0, 9.408, 9.35], [-7.556, -0.033, 11.204], [-7.653, 5.343, 11.203], [-3.855, 0.031, 11.262], [-3.812, 5.386, 11.259], [0.008, 0.008, 11.257], [0.051, 5.405, 11.264], [-5.703, 4.022, 11.287], [-5.694, 9.342, 11.302], [-1.88, 4.092, 11.216], [-1.924, 9.469, 11.216], [-9.512, 3.964, 11.305], [-9.504, 9.398, 11.287], [-5.698, 1.394, 11.318], [-5.73, 6.683, 11.238], [-1.912, 1.359, 11.26], [-1.889, 6.736, 11.26], [-9.477, 1.306, 11.237], [-9.509, 6.768, 11.319], [-5.739, 2.751, 13.237], [-5.798, 7.888, 13.158], [-1.849, 2.791, 13.028], [-1.951, 8.17, 13.027], [-9.405, 2.507, 13.16], [-9.467, 8.125, 13.238], [-7.518, 1.159, 13.172], [-7.683, 6.536, 13.172], [-3.718, 1.359, 13.272], [-3.774, 6.712, 13.224], [-11.431, 1.332, 13.224], [-11.492, 6.733, 13.27], [-7.657, 4.063, 13.163], [-7.549, 9.437, 13.162], [-3.794, 4.076, 13.258], [-3.936, 9.378, 13.174], [-11.267, 3.997, 13.176], [-11.407, 9.45, 13.256], [-10.419, 18.426, 15.486], [-7.612, 13.259, 15.349], [-16.172, 18.622, 15.453], [-13.308, 13.067, 15.395], [-7.613, 18.633, 15.352], [-16.205, 13.048, 15.489], [-13.317, 18.445, 15.396], [-10.448, 13.249, 15.454], [-9.024, 15.958, 15.38], [-6.193, 10.582, 15.376], [-14.744, 16.075, 15.493], [-11.881, 10.696, 15.493], [-9.072, 10.512, 15.265], [-6.153, 15.889, 15.272], [-14.723, 10.435, 15.529], [-11.899, 15.81, 15.527], [-10.432, 11.452, 17.712], [-7.606, 16.848, 17.675], [-16.184, 11.433, 17.778], [-13.319, 16.816, 17.78], [-7.613, 11.469, 17.674], [-16.19, 16.826, 17.714], [-13.301, 11.438, 17.782], [-10.437, 16.807, 17.778], [-9.043, 8.782, 17.72], [-6.168, 14.158, 17.722], [-14.74, 8.68, 17.758], [-11.877, 14.057, 17.758], [-9.007, 14.164, 17.759], [-6.208, 8.788, 17.757], [-14.729, 14.12, 17.736], [-11.891, 8.744, 17.736], [-7.608, 9.676, 20.092], [-16.161, 15.053, 20.092], [-13.31, 9.676, 20.092], [-10.459, 15.053, 20.092], [-10.459, 9.676, 20.092], [-7.608, 15.053, 20.092], [-16.161, 9.676, 20.092], [-13.31, 15.053, 20.092], [-9.033, 12.365, 20.092], [-6.182, 17.741, 20.092], [-14.736, 12.365, 20.092], [-11.884, 17.741, 20.092], [-9.033, 17.741, 20.092], [-6.182, 12.365, 20.092], [-14.736, 17.741, 20.092], [-11.884, 12.365, 20.092], [-10.459, 18.637, 22.448], [-7.608, 13.261, 22.448], [-16.161, 18.637, 22.448], [-13.31, 13.261, 22.448], [-7.608, 18.637, 22.448], [-16.161, 13.261, 22.448], [-13.31, 18.637, 22.448], [-10.459, 13.261, 22.448], [-9.033, 15.949, 22.448], [-6.182, 10.573, 22.448], [-14.736, 15.949, 22.448], [-11.884, 10.573, 22.448], [-9.033, 10.573, 22.448], [-6.182, 15.949, 22.448], [-14.736, 10.573, 22.448], [-11.884, 15.949, 22.448]]}, "structure_relaxed_by_DFT": {"cell_angstrom": [[0.0, 10.752, 0.0], [-11.405, 0.0, 0.0], [0.0, 0.0, 27.948]], "elements": ["Ni", "Ni", "Ni", "Ni", "Ni", "Ni", "Si", "Si", "Si", "Si", "Si", "Si", "Si", "Si", "Si", "Si", "Si", "Si", "Ni", "Ni", "Ni", "Ni", "Ni", "Ni", "Si", "Si", "Si", "Si", "Si", "Si", "Si", "Si", "Si", "Si", "Si", "Si", "Ni", "Ni", "Ni", "Ni", "Ni", "Ni", "Si", "Si", "Si", "Si", "Si", "Si", "Si", "Si", "Si", "Si", "Si", "Si", "Ni", "Ni", "Ni", "Ni", "Ni", "Ni", "Si", "Si", "Si", "Si", "Si", "Si", "Si", "Si", "Si", "Si", "Si", "Si", "Ni", "Ni", "Ni", "Ni", "Ni", "Ni", "Si", "Si", "Si", "Si", "Si", "Si", "Si", "Si", "Si", "Si", "Si", "Si", "Al", "Al", "Al", "Al", "Al", "Al", "Al", "Al", "Al", "Al", "Al", "Al", "Sc", "Sc", "Sc", "Sc", "Al", "Al", "Al", "Al", "Al", "Al", "Al", "Al", "Al", "Al", "Al", "Al", "Sc", "Sc", "Sc", "Sc", "Al", "Al", "Al", "Al", "Al", "Al", "Al", "Al", "Al", "Al", "Al", "Al", "Sc", "Sc", "Sc", "Sc", "Al", "Al", "Al", "Al", "Al", "Al", "Al", "Al", "Al", "Al", "Al", "Al", "Sc", "Sc", "Sc", "Sc"], "positions_angstrom": [[-5.705, 2.687, 5.594], [-5.705, 8.063, 5.594], [-1.903, 2.687, 5.594], [-1.903, 8.063, 5.594], [-9.506, 2.687, 5.594], [-9.506, 8.063, 5.594], [-7.606, 1.258, 5.5], [-7.606, 6.635, 5.5], [-3.804, 1.258, 5.5], [-3.804, 6.635, 5.5], [-0.002, 1.258, 5.5], [-0.002, 6.635, 5.5], [-7.606, 4.116, 5.5], [-7.606, 9.492, 5.5], [-3.804, 4.116, 5.5], [-3.804, 9.492, 5.5], [-0.002, 4.116, 5.5], [-0.002, 9.492, 5.5], [-7.602, 10.752, 7.509], [-7.602, 5.376, 7.509], [-3.801, 10.752, 7.509], [-3.801, 5.376, 7.509], [-11.404, 10.752, 7.509], [-11.404, 5.376, 7.509], [-5.702, 4.031, 7.402], [-5.702, 9.407, 7.402], [-1.9, 4.031, 7.402], [-1.9, 9.407, 7.402], [-9.504, 4.031, 7.402], [-9.504, 9.407, 7.402], [-5.702, 1.345, 7.402], [-5.702, 6.721, 7.402], [-1.901, 1.345, 7.402], [-1.901, 6.721, 7.402], [-9.504, 1.345, 7.402], [-9.504, 6.721, 7.402], [-5.702, 2.688, 9.35], [-5.702, 8.064, 9.35], [-1.901, 2.688, 9.35], [-1.901, 8.064, 9.35], [-9.504, 2.688, 9.35], [-9.504, 8.064, 9.35], [-7.603, 1.344, 9.35], [-7.603, 6.72, 9.35], [-3.802, 1.344, 9.35], [-3.802, 6.72, 9.35], [0.0, 1.344, 9.35], [0.0, 6.72, 9.35], [-7.603, 4.032, 9.35], [-7.603, 9.408, 9.35], [-3.802, 4.032, 9.35], [-3.802, 9.408, 9.35], [0.0, 4.032, 9.35], [0.0, 9.408, 9.35], [-7.546, -0.03, 11.196], [-7.663, 5.347, 11.195], [-3.86, 0.024, 11.256], [-3.8, 5.373, 11.243], [-0.003, -0.003, 11.242], [0.057, 5.4, 11.256], [-5.703, 4.034, 11.257], [-5.7, 9.335, 11.278], [-1.87, 4.085, 11.205], [-1.933, 9.461, 11.204], [-9.507, 3.958, 11.278], [-9.505, 9.411, 11.257], [-5.687, 1.397, 11.297], [-5.731, 6.665, 11.215], [-1.918, 1.349, 11.247], [-1.886, 6.725, 11.246], [-9.477, 1.289, 11.215], [-9.52, 6.774, 11.297], [-5.705, 2.785, 13.191], [-5.821, 7.861, 13.126], [-1.83, 2.768, 13.006], [-1.974, 8.145, 13.006], [-9.388, 2.485, 13.127], [-9.504, 8.162, 13.192], [-7.489, 1.183, 13.143], [-7.721, 6.56, 13.142], [-3.75, 1.394, 13.206], [-3.806, 6.7, 13.176], [-11.403, 1.322, 13.176], [-11.459, 6.77, 13.204], [-7.647, 4.055, 13.124], [-7.562, 9.43, 13.124], [-3.748, 4.082, 13.218], [-3.963, 9.349, 13.14], [-11.246, 3.974, 13.14], [-11.46, 9.456, 13.217], [-10.414, 18.484, 15.433], [-7.611, 13.294, 15.305], [-16.176, 18.7, 15.39], [-13.302, 13.143, 15.372], [-7.607, 18.67, 15.305], [-16.207, 13.107, 15.433], [-13.319, 18.521, 15.373], [-10.444, 13.323, 15.39], [-9.038, 15.933, 15.339], [-6.177, 10.556, 15.337], [-14.747, 16.082, 15.461], [-11.874, 10.703, 15.46], [-9.052, 10.581, 15.216], [-6.163, 15.957, 15.217], [-14.713, 10.504, 15.428], [-11.908, 15.88, 15.426], [-10.416, 11.459, 17.668], [-7.609, 16.839, 17.631], [-16.177, 11.441, 17.709], [-13.309, 16.825, 17.72], [-7.607, 11.463, 17.63], [-16.205, 16.836, 17.668], [-13.311, 11.449, 17.72], [-10.445, 16.817, 17.709], [-9.043, 8.79, 17.666], [-6.174, 14.166, 17.666], [-14.742, 8.738, 17.694], [-11.88, 14.113, 17.693], [-9.005, 14.158, 17.686], [-6.213, 8.782, 17.686], [-14.747, 14.132, 17.668], [-11.875, 8.756, 17.668], [-7.608, 9.671, 20.021], [-16.162, 15.047, 20.021], [-13.311, 9.671, 20.021], [-10.459, 15.047, 20.021], [-10.459, 9.671, 20.021], [-7.608, 15.047, 20.021], [-16.162, 9.671, 20.021], [-13.311, 15.047, 20.021], [-9.034, 12.359, 20.021], [-6.183, 17.735, 20.021], [-14.736, 12.359, 20.021], [-11.885, 17.735, 20.021], [-9.034, 17.735, 20.021], [-6.183, 12.359, 20.021], [-14.736, 17.735, 20.021], [-11.885, 12.359, 20.021], [-10.459, 18.631, 22.377], [-7.608, 13.255, 22.377], [-16.162, 18.631, 22.377], [-13.311, 13.255, 22.377], [-7.608, 18.631, 22.377], [-16.162, 13.255, 22.377], [-13.311, 18.631, 22.377], [-10.459, 13.255, 22.377], [-9.034, 15.943, 22.377], [-6.183, 10.567, 22.377], [-14.736, 15.943, 22.377], [-11.885, 10.567, 22.377], [-9.034, 10.567, 22.377], [-6.183, 15.943, 22.377], [-14.736, 10.567, 22.377], [-11.885, 15.943, 22.377]]}, "notes_on_the_results": {"warnings": ["By PET-MAD's energies of known phases, these two would react, by 0.10 eV an atom. This is their contact before any new phase has grown."]}, "run_times": ["search of a film's placings with PET-MAD (154 atoms): 139 s on 16 vCPUs (AMD EPYC).", "r²SCAN+rVV10 relaxation of a slab, 5 runs (64 to 154 atoms): 69 to 337 s each on 16 vCPUs (AMD EPYC, Intel Xeon)."]}